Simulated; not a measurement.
{"step": "CHCHCHC* → CHCHC* + CH*", "face": "Mo₃Si(110)", "about": "Part of a network of reactions for the thermal atomic layer deposition of Mo3Si on itself. The slab was cut from the crystal at rev-vdW-DF2's lattice (a = 4.891 Å), and is 6.7 Å thick, with its lowest 44% of atoms held and Si outermost. In rev-vdW-DF2 it had the lowest surface energy of 15 endings of 5 low-index faces that aren't polar, each in its smallest cell, at chemical potentials midway between those of the film's equilibria with its two neighbouring solids. In rev-vdW-DF2's tests of this slab with Cl, CO and an adatom, a finer k-mesh than the energies' moved an energy of adsorption by up to 0.008 eV (0.5%), a wider cell (where the site was the same) by 0.005 eV (0.3%), and more held layers by 0.05 eV (3.1%), where the percentages are of those energies' mean size.", "method": "Plane-wave PAW DFT in our DFT code. rev-vdW-DF2 made the structures and vibrations, from starts that learned potentials proposed, and r²SCAN+rVV10, optB88-vdW and RPBE are single points on those structures. optB88-vdW is close kin to rev-vdW-DF2, so their agreement shows little, and RPBE has no dispersion, so it binds large fragments too weakly. A star marks what is adsorbed. Each fragment is alone in its cell on a clean face, where a film that grows is crowded and rough. Energies are electronic, with no zero-point energy unless they say so. The slab is Mo48Si24, with its lowest 32 atoms held, in a cell of 1.35 nm² by 22.5 Å, with a dipole correction. Its k-mesh is 2×2 shifted for structures and 3×3 shifted for energies, which are extrapolated from a Gaussian smearing of 0.2 eV. Each energy had a search for lower electronic states. rev-vdW-DF2's also tested for a magnet, and the other methods have spin only where it found one. Wavenumbers are with the slab held still, so by the reduced mass the stretch of a bond to one of its atoms is too low, by up to about half where that atom is much the lighter. Reactants and products are each at their lowest found, and apart, from runs that aren't among those timed here. Atoms count as bonded within 1.22 times the sum of their covalent radii plus 0.1 Å, and hollows of different stacking aren't told apart.", "search": "The learned potential PET-MAD began 18 scans and 40 guesses with the bonds half made, and refined the lowest, which it also tried at 24 other places. Another learned potential climbed from 32 copies of the lowest tops. DFT tried 3 of the lowest paths, and a lower one may exist. Moves between sites and conformers are taken to be faster than the step. One calculator jumped between all these structures, which is the likely cause of any warning on its trajectory's energy.", "known_errors": ["Against 15 barriers of small molecules on Ru, Rh, Ir and NiAl, derived from measurements (three are those of functionals that match molecular beams, one of them RPBE), the mean absolute error was 0.41 eV (46% of the mean size) in rev-vdW-DF2, 0.50 (55%) in r²SCAN+rVV10, 0.35 (39%) in optB88-vdW and 0.16 (18%) in RPBE. On average rev-vdW-DF2 put the 7 from the gas 0.56 eV (77%) too low, the 5 splittings on the surface 0.29 eV (31%) too low and the 3 recombinations 0.28 eV (22%) too high. In rev-vdW-DF2, 29 differences between them of over 0.2 eV (0.87 on average) were 58% off, and 86% had the right sign. So rev-vdW-DF2 missed our pass mark (0.2 eV and 25%, with differences under 50% off and 85% right in sign). RPBE met it. Trends between faces are barely tested. No measured case had a halogen, a precursor or a large ligand, or was on Mo or a silicide.", "A random 162 steps were searched again on PET-MAD alone, about three times as hard and from another seed. In rev-vdW-DF2 its top was over 0.1 eV lower (about 14% of a typical barrier) in 24, and that much higher in 11. Only 10 of the lower ones were converged saddles that lead to the products, and those were at most 0.5 eV lower.", "As a test of the program alone, VASP made r²SCAN+rVV10 single points on the same structures for 1099 steps of smaller fragments without spin. Its barriers differed from our DFT code's by a mean 0.004 eV (0.6% of their mean size), and by at most 0.03."], "outcome": "The top is a saddle that was converged on DFT's forces, with a negative curvature along its mode. DFT relaxations from its two sides gave the structures before and after it. Those could stop at 0.05 eV/Å, so either may be a shelf and no true minimum.", "top_above_the_reactants_eV": {"rev-vdW-DF2": 1.37, "r²SCAN+rVV10": 1.43, "optB88-vdW": 1.42, "RPBE": 1.4, "range": "0.06 eV, 4% of their mean size (0.06 eV without RPBE)"}, "reaction_energy_eV": {"rev-vdW-DF2": 0.1, "r²SCAN+rVV10": 0.12, "optB88-vdW": 0.14, "RPBE": 0.12, "range": "0.04 eV, 33% of their mean size (0.04 eV without RPBE)", "signs": "agree"}, "rates": {"about": "By transition-state theory, at kT/h over the highest in free energy of the top and the two sides, with no tunnelling, diffusion or count of equivalent paths. Where two fragments meet, a constant is per site, and is to be multiplied by both coverages. The adsorbate's atoms vibrate harmonically on a rigid slab, with imaginary modes and those under 50 cm⁻¹ raised to that, which understates the entropy of what is loosely bound.", "°C": [200, 300, 400], "forward": {"rev-vdW-DF2_zero_point_change_to_the_top_eV": -0.08, "rev-vdW-DF2_prefactor_over_the_top_at_300_°C_per_s": "4.8e+12", "log10_rate_constant_per_s": {"rev-vdW-DF2": [-1.1, 1.3, 3.1], "r²SCAN+rVV10": [-1.8, 0.8, 2.6], "optB88-vdW": [-1.7, 0.9, 2.7], "RPBE": [-1.4, 1.1, 2.9], "range": [0.7, 0.5, 0.5], "range_without_RPBE": [0.7, 0.5, 0.5]}}, "backward": {"rev-vdW-DF2_zero_point_change_to_the_top_eV": -0.01, "rev-vdW-DF2_prefactor_over_the_top_at_300_°C_per_s": "5.5e+12", "log10_rate_constant_per_s": {"rev-vdW-DF2": [-0.7, 1.6, 3.3], "r²SCAN+rVV10": [-1.2, 1.3, 3.0], "optB88-vdW": [-0.9, 1.5, 3.2], "RPBE": [-0.8, 1.6, 3.2], "range": [0.5, 0.3, 0.3], "range_without_RPBE": [0.5, 0.3, 0.3]}}}, "in_rev-vdW-DF2": {"apart": {"CHCHCHC*": "C to 2 Mo and 1 Si; C to 1 Mo; C to 1 Mo and 1 Si", "CH*": "C to 2 Mo and 1 Si", "CHCHC*": "C to 2 Mo and 1 Si; C to 1 Mo; C to 1 Mo and 1 Si"}, "along_the_path": {"before": {"eV_against_the_top_on_the_structures_mesh": -0.72, "parting_C4–C6_Å": 1.46, "bonded": "C to 2 Mo and 1 Si (×2); H to 1 Mo"}, "top": {"eV_against_the_top_on_the_structures_mesh": 0.0, "parting_C4–C6_Å": 2.03, "bonded": "C to 2 Mo and 1 Si (×2); C to 1 Mo; C to 1 Mo and 1 Si"}, "after": {"eV_against_the_top_on_the_structures_mesh": -1.2, "parting_C4–C6_Å": 3.4, "bonded": "C to 2 Mo and 1 Si (×2); C to 1 Mo; C to 1 Mo and 1 Si"}}, "at_the_top": {"bonds_to_the_slab_Å": {"C1–Si(s)": [1.8], "C1–Mo(s)": [2.11, 2.32], "C2–Mo(s)": [2.36], "C4–Si(s)": [1.89], "C4–Mo(s)": [2.62], "C6–Si(s)": [1.95], "C6–Mo(s)": [2.18, 2.25]}, "own_bonds_Å": {"C1–C2": 1.41, "C2–H3": 1.09, "C2–C4": 1.42, "C4–H5": 1.1, "C6–H7": 1.09}, "bader_charge_e": -2.67, "bader_charges_e": {"C1": -1.18, "C2": -0.09, "H3": 0.06, "C4": -0.66, "H5": 0.06, "C6": -0.95, "H7": 0.08}, "work_function_eV": {"clean": 4.7, "with_it": 4.37}, "d_band_centre_of_the_bonded_atoms_when_clean_eV": -0.28, "largest_move_of_a_slab_atom_Å": 0.25, "wavenumbers_cm-1": "426i 192 279 373 399 457 472 530 548 626 705 773 835 888 1039 1176 1232 1371 2997 3044 3055", "structure_Å": "C1 0.00 0.00 0.96; C2 0.79 0.82 1.79; H3 1.43 0.45 2.59; C4 0.60 2.22 1.60; H5 1.02 2.93 2.32; C6 -1.34 2.34 1.01; H7 -1.73 2.43 2.03; Mo(s) -1.42 0.71 -0.44; Mo(s) 1.64 0.89 -0.42; Si(s) 0.13 -1.53 0.02; Si(s) 0.15 3.03 -0.05; Mo(s) -2.27 3.65 -0.55"}}, "run_times": ["a search for a fragment's poses with the learned potential PET-MAD (79 atoms): 393 s on 16 vCPUs (AMD EPYC).", "a search for a step's saddles with the learned potential PET-MAD (79 atoms): 1,375 s on 16 vCPUs (Intel Xeon).", "rev-vdW-DF2 search for a saddle and its ends in our DFT code, with the learned potential PET-MAD choosing the steps, 2 runs (79 atoms): 450 to 541 s each on 16 vCPUs (AMD EPYC).", "rev-vdW-DF2 relaxation of a slab in our DFT code (72 atoms): 31 s on 16 vCPUs (AMD EPYC).", "rev-vdW-DF2 single point on a slab in our DFT code, with a search for lower electronic states, 3 runs (72 to 79 atoms): 19 to 1,007 s each on 16 vCPUs (AMD EPYC, Intel Xeon).", "r²SCAN+rVV10 single point on a slab in our DFT code, with a search for lower electronic states, 2 runs (72 to 79 atoms): 95 to 178 s each on 16 vCPUs (AMD EPYC).", "optB88-vdW single point on a slab in our DFT code, with a search for lower electronic states, 2 runs (72 to 79 atoms): 30 to 113 s each on 16 vCPUs (AMD EPYC, Intel Xeon).", "RPBE single point on a slab in our DFT code, with a search for lower electronic states, 2 runs (72 to 79 atoms): 39 to 40 s each on 16 vCPUs (AMD EPYC).", "searches for saddles and their ends with a learned potential, and not DFT (79 atoms): 6 s on one shared H100.", "rev-vdW-DF2 force constants of an adsorbate by finite differences in our DFT code, 2 runs (79 atoms): 341 to 1,051 s each on 16 vCPUs (AMD EPYC, Intel Xeon)."]}